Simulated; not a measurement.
{"step": "cyclo[C(CHCH3)CHCHCHCH]* + O* → cyclo[C(CHCH2)CHCHCHCH]* + OH*", "face": "Rh(111)", "about": "Part of a network of reactions for the thermal atomic layer deposition of Rh on itself. The slab was cut from the crystal at rev-vdW-DF2's lattice (a = 3.811 Å), and is 6.6 Å thick, with its lowest 50% of atoms held. In rev-vdW-DF2's tests of this slab with Cl, CO and an adatom, a finer k-mesh than the energies' moved an energy of adsorption by up to 0.01 eV (0.6%), a wider cell (where the site was the same) by 0.04 eV (2.1%), and more held layers by 0.06 eV (3.0%), where the percentages are of those energies' mean size. The clean slab has no moment in rev-vdW-DF2, but r²SCAN+rVV10 has a magnetic state that is 3 meV an atom lower, which isn't used.", "method": "Plane-wave PAW DFT in our DFT code. rev-vdW-DF2 made the structures and vibrations, from starts that learned potentials proposed, and r²SCAN+rVV10, optB88-vdW and RPBE are single points on those structures. optB88-vdW is close kin to rev-vdW-DF2, so their agreement shows little, and RPBE has no dispersion, so it binds large fragments too weakly. A star marks what is adsorbed. Each fragment is alone in its cell on a clean face, where a film that grows is crowded and rough. Energies are electronic, with no zero-point energy unless they say so. The slab is Rh64, with its lowest 32 atoms held, in a cell of 1.01 nm² by 25 Å, with a dipole correction. Its k-mesh is 2×2 shifted for structures and 3×3 shifted for energies, which are extrapolated from a Gaussian smearing of 0.2 eV. Each energy had a search for lower electronic states. rev-vdW-DF2's also tested for a magnet, and the other methods have spin only where it found one. Wavenumbers are with the slab held still, so by the reduced mass the stretch of a bond to one of its atoms is too low, by up to about half where that atom is much the lighter. Reactants and products are each at their lowest found, and apart, from runs that aren't among those timed here. Atoms count as bonded within 1.22 times the sum of their covalent radii plus 0.1 Å, and hollows of different stacking aren't told apart.", "search": "The learned potential PET-MAD began 18 scans and 40 guesses with the bonds half made, and refined the lowest, which it also tried at 24 other places. Another learned potential climbed from 32 copies of the lowest tops. DFT tried 3 of the lowest paths, and a lower one may exist. Moves between sites and conformers are taken to be faster than the step. One calculator jumped between all these structures, which is the likely cause of any warning on its trajectory's energy.", "known_errors": ["Against 15 barriers of small molecules on Ru, Rh, Ir and NiAl, derived from measurements (three are those of functionals that match molecular beams, one of them RPBE), the mean absolute error was 0.41 eV (46% of the mean size) in rev-vdW-DF2, 0.50 (55%) in r²SCAN+rVV10, 0.35 (39%) in optB88-vdW and 0.16 (18%) in RPBE. On average rev-vdW-DF2 put the 7 from the gas 0.56 eV (77%) too low, the 5 splittings on the surface 0.29 eV (31%) too low and the 3 recombinations 0.28 eV (22%) too high. In rev-vdW-DF2, 29 differences between them of over 0.2 eV (0.87 on average) were 58% off, and 86% had the right sign. So rev-vdW-DF2 missed our pass mark (0.2 eV and 25%, with differences under 50% off and 85% right in sign). RPBE met it. Trends between faces are barely tested. No measured case had a halogen, a precursor or a large ligand, or was on Mo or a silicide.", "A random 162 steps were searched again on PET-MAD alone, about three times as hard and from another seed. In rev-vdW-DF2 its top was over 0.1 eV lower (about 14% of a typical barrier) in 24, and that much higher in 11. Only 10 of the lower ones were converged saddles that lead to the products, and those were at most 0.5 eV lower.", "As a test of the program alone, VASP made r²SCAN+rVV10 single points on the same structures for 1099 steps of smaller fragments without spin. Its barriers differed from our DFT code's by a mean 0.004 eV (0.6% of their mean size), and by at most 0.03."], "outcome": "The top is a saddle that was converged on DFT's forces, with a negative curvature along its mode. DFT relaxations from its two sides gave the structures before and after it. Those could stop at 0.05 eV/Å, so either may be a shelf and no true minimum.", "top_above_the_reactants_eV": {"rev-vdW-DF2": 1.33, "r²SCAN+rVV10": 1.35, "optB88-vdW": 1.44, "RPBE": 1.52, "range": "0.19 eV, 13% of their mean size (0.11 eV without RPBE)"}, "reaction_energy_eV": {"rev-vdW-DF2": 0.14, "r²SCAN+rVV10": 0.05, "optB88-vdW": 0.21, "RPBE": 0.34, "range": "0.29 eV, 157% of their mean size (0.16 eV without RPBE)", "signs": "agree"}, "rates": {"about": "By transition-state theory, at kT/h over the highest in free energy of the top and the two sides, with no tunnelling, diffusion or count of equivalent paths. Where two fragments meet, a constant is per site, and is to be multiplied by both coverages. The adsorbate's atoms vibrate harmonically on a rigid slab, with imaginary modes and those under 50 cm⁻¹ raised to that, which understates the entropy of what is loosely bound.", "°C": [200, 300, 400], "forward": {"rev-vdW-DF2_zero_point_change_to_the_top_eV": -0.17, "rev-vdW-DF2_prefactor_over_the_top_at_300_°C_per_s": "2.8e+12", "log10_rate_constant_per_s": {"rev-vdW-DF2": [0.0, 2.2, 3.8], "r²SCAN+rVV10": [-0.2, 2.0, 3.6], "optB88-vdW": [-1.1, 1.3, 3.0], "RPBE": [-2.0, 0.6, 2.4], "range": [2.0, 1.6, 1.4], "range_without_RPBE": [1.1, 0.9, 0.8]}}, "backward": {"rev-vdW-DF2_zero_point_change_to_the_top_eV": -0.15, "rev-vdW-DF2_prefactor_over_the_top_at_300_°C_per_s": "2.8e+12", "log10_rate_constant_per_s": {"rev-vdW-DF2": [1.4, 3.3, 4.7], "r²SCAN+rVV10": [0.1, 2.3, 3.8], "optB88-vdW": [1.0, 3.0, 4.4], "RPBE": [1.4, 3.4, 4.7], "range": [1.3, 1.1, 0.9], "range_without_RPBE": [1.3, 1.0, 0.9]}}}, "in_rev-vdW-DF2": {"apart": {"cyclo[C(CHCH3)CHCHCHCH]*": "C to 1 Rh (×5)", "O*": "O to 3 Rh", "cyclo[C(CHCH2)CHCHCHCH]*": "C to 1 Rh (×7)", "OH*": "O to 3 Rh"}, "along_the_path": {"before": {"eV_against_the_top_on_the_structures_mesh": -1.2, "parting_C1–H4_Å": 1.1, "forming_H4–O16_Å": 2.44, "bonded": "C to 1 Rh (×6); O to 3 Rh"}, "top": {"eV_against_the_top_on_the_structures_mesh": 0.0, "parting_C1–H4_Å": 1.41, "forming_H4–O16_Å": 1.31, "bonded": "C to 1 Rh (×7); O to 3 Rh"}, "after": {"eV_against_the_top_on_the_structures_mesh": -1.08, "parting_C1–H4_Å": 3.8, "forming_H4–O16_Å": 0.98, "bonded": "C to 1 Rh (×7); O to 2 Rh"}}, "at_the_top": {"bonds_to_the_slab_Å": {"C1–Rh(s)": [2.32], "C5–Rh(s)": [2.14], "C7–Rh(s)": [2.23], "C8–Rh(s)": [2.18], "C10–Rh(s)": [2.2], "C12–Rh(s)": [2.18], "C14–Rh(s)": [2.12], "O16–Rh(s)": [2.06, 2.07, 2.24]}, "own_bonds_Å": {"C1–C5": 1.46, "C5–C7": 1.45, "C7–C8": 1.44, "C8–C10": 1.47, "C10–C12": 1.44, "C7–C14": 1.48, "C12–C14": 1.48}, "bader_charge_e": -0.81, "bader_charges_e": {"C1": -0.2, "C5": -0.06, "C7": -0.06, "C8": -0.09, "C10": -0.09, "C12": -0.08, "C14": -0.09, "O16": -0.88}, "work_function_eV": {"clean": 5.43, "with_it": 4.3}, "d_band_centre_of_the_bonded_atoms_when_clean_eV": -1.77, "largest_move_of_a_slab_atom_Å": 0.3, "wavenumbers_cm-1": "1525i 117 126 137 224 245 292 320 358 374 387 451 454 498 580 590 607 632 735 759 766 783 811 857 885 907 946 963 971 1031 1067 1134 1182 1199 1256 1273 1298 1313 1351 1401 1432 2951 2995 3023 3060 3076 3083 3094", "structure_Å": "C1 0.00 0.00 2.56; H2 -0.34 0.94 3.01; H3 0.82 -0.48 3.12; H4 1.02 0.55 1.77; C5 -1.08 -0.91 2.20; H6 -2.10 -0.61 2.43; C7 -0.86 -2.35 2.11; C8 -1.87 -3.38 2.15; H9 -2.87 -3.23 2.55; C10 -1.18 -4.68 2.19; H11 -1.65 -5.58 2.60; C12 0.24 -4.44 2.18; H13 0.98 -5.13 2.58; C14 0.48 -2.99 2.08; H15 1.32 -2.54 2.63; O16 2.13 1.16 1.42; Rh(s) -0.39 -0.25 0.29; Rh(s) -1.75 -2.67 0.10; Rh(s) -0.38 -5.02 0.17; Rh(s) 1.00 -2.67 0.05; Rh(s) 2.35 -0.33 0.01; Rh(s) 0.95 2.06 -0.01; Rh(s) 3.66 2.00 0.03"}}, "run_times": ["a search for a fragment's poses with the learned potential PET-MAD (79 atoms): 744 s on 16 vCPUs (Intel Xeon).", "a search for a step's saddles with the learned potential PET-MAD (80 atoms): 534 s on 16 vCPUs (AMD EPYC).", "rev-vdW-DF2 search for a saddle and its ends in our DFT code, with the learned potential PET-MAD choosing the steps (80 atoms): 804 s on 16 vCPUs (AMD EPYC).", "rev-vdW-DF2 relaxation of a slab in our DFT code (64 atoms): 27 s on 16 vCPUs (AMD EPYC).", "rev-vdW-DF2 single point on a slab in our DFT code, with a search for lower electronic states, 3 runs (64 to 80 atoms): 18 to 249 s each on 16 vCPUs (AMD EPYC).", "r²SCAN+rVV10 single point on a slab in our DFT code, with a search for lower electronic states, 2 runs (64 to 80 atoms): 101 to 156 s each on 16 vCPUs (AMD EPYC).", "optB88-vdW single point on a slab in our DFT code, with a search for lower electronic states, 2 runs (64 to 80 atoms): 40 to 57 s each on 16 vCPUs (AMD EPYC).", "RPBE single point on a slab in our DFT code, with a search for lower electronic states, 2 runs (64 to 80 atoms): 29 to 44 s each on 16 vCPUs (AMD EPYC).", "searches for saddles and their ends with a learned potential, and not DFT (80 atoms): 16 s on one shared H100.", "rev-vdW-DF2 force constants of an adsorbate by finite differences in our DFT code, 3 runs (80 atoms): 522 to 756 s each on 16 vCPUs (AMD EPYC, Intel Xeon)."]}